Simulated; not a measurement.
{"formula": "VAl10", "space_group": "Fd-3m", "property": "surface energy and work function", "of": {"face": "(1 0 0)", "termination": "half a plane of Al, with 2 Al at 0.74 Å beneath it as cut"}, "method": {"name": "r²SCAN on a slab", "program": "dft", "known_error": "In our r²SCAN tests, work functions were 0.2 eV too low on average and up to 0.7 (37 faces of 16 crystals), and five elements' mean surface energies within 21% of measurement; compounds' are untested."}, "notes": ["The surface stress is rough: in our test on one face of a metal, it went from 0.8 to 1.9 N/m with the mesh and the thickness.", "The cut leaves half of one plane on each side, and a face that ends in a whole plane can have very different values.", "The cut breaks 42.8 Al–Al (2.65 to 3.05 Å) and 7.8 V–Al (2.54 to 2.81 Å) bonds per nm², for the two new faces together.", "The slab is bare and stoichiometric. A learned potential (PET-OMat) chose its cut and starting positions, from which r²SCAN relaxed it. A reconstruction may have been missed, and no other thickness was tried."], "values": {"surface_energy_J_per_m2": 1.28, "work_function_eV": 4.26, "tensile_surface_stress_averaged_over_directions_N_per_m": 2.1, "outer_atoms_move_out_from_slab_middle_A": {"Al": 0.0}}, "structure": {"origin_choice": 2, "cell": {"a": 14.336}, "sites": [["V", "16c", 0, 0, 0], ["Al", "16d", 0.5, 0.5, 0.5], ["Al", "48f", 0.2648, 0.125, 0.125], ["Al", "96g", 0.0597, 0.0597, 0.8233]], "relaxed_in": "r²SCAN", "starting_structure": "a calculated one from the Materials Project", "slab": {"atoms": 88, "thickness_A": 14.3, "surface_cell": {"a": 10.14, "b": 10.14, "gamma": 90.0}}}, "ground_state": {"method": "r²SCAN", "program": "dft", "energy_above_hull_meV_per_atom": 25, "magnetic_order": "none"}, "notes_on_the_results": {"notes": ["Another cut of this face gives 1.21 J/m², as the mean of its two sides."]}, "run_times": {"this_property": ["The learned potential PET-OMat, first guess at the structure, which DFT may not use (44 atoms): 8 s on 4 vCPUs (Intel Xeon).", "The learned potential PET-OMat, screening and relaxations of candidate slabs, 5 runs: from 9 s (at most 112 atoms) to 4.3 min (at most 200 atoms, 5 faces) on 16 vCPUs, summing to 9.7 min.", "r²SCAN relaxation in a fixed cell, 5 runs (cell with vacuum): from 2.0 min (88 atoms, 16 k-points, 4 steps) to 17 min (132 atoms, 12 k-points, 5 steps) on 16 vCPUs (AMD EPYC), summing to 47 min.", "r²SCAN single point, 8 runs: from 51 s (44 atoms, 288 k-points) to 9.4 min (132 atoms, 24 k-points, cell with vacuum) on 16 vCPUs, summing to 30 min.", "Together these used 23 vCPU-hours.", "These runs were for 5 cuts of its faces together."]}}